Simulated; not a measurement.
{"step": "TiI* → Ti* + I*", "face": "γ-TiAl(110)", "about": "Part of a network of reactions for the thermal atomic layer deposition of TiAl on itself. The slab was cut from the crystal at rev-vdW-DF2's lattice (a = 2.808, c = 4.064 Å), and is 8.4 Å thick, with its lowest 57% of atoms held and Al outermost. Its indices are those of the usual four-atom cell, whose a is √2 times that one. In rev-vdW-DF2 it had the lowest surface energy, by only 1 to 3%, of 8 endings of 5 low-index faces that aren't polar, each in its smallest cell, at chemical potentials midway between those of the film's equilibria with its two neighbouring solids. In rev-vdW-DF2's tests of this slab with Cl, CO and an adatom, a finer k-mesh than the energies' moved an energy of adsorption by up to 0.02 eV (1.3%), a wider cell (where the site was the same) by 0.02 eV (1.4%), and more held layers by 0.09 eV (6.0%), where the percentages are of those energies' mean size. The film is taken to be this form of the crystal, though it may grow in another, or be amorphous. The clean slab has no moment in rev-vdW-DF2, but r²SCAN+rVV10 has a magnetic state that is 5 meV an atom lower, which isn't used.", "method": "Plane-wave PAW DFT in our DFT code. rev-vdW-DF2 made the structures and vibrations, from starts that learned potentials proposed, and r²SCAN+rVV10, optB88-vdW and RPBE are single points on those structures. optB88-vdW is close kin to rev-vdW-DF2, so their agreement shows little, and RPBE has no dispersion, so it binds large fragments too weakly. A star marks what is adsorbed. Each fragment is alone in its cell on a clean face, where a film that grows is crowded and rough. Energies are electronic, with no zero-point energy unless they say so. The slab is Al48Ti36, with its lowest 48 atoms held, in a cell of 1.37 nm² by 25 Å, with a dipole correction. Its k-mesh is 2×2 shifted for structures and 3×3 for energies, which are extrapolated from a Gaussian smearing of 0.2 eV. Each energy had a search for lower electronic states. rev-vdW-DF2's also tested for a magnet, and the other methods have spin only where it found one. Wavenumbers are with the slab held still, so by the reduced mass the stretch of a bond to one of its atoms is too low, by up to about half where that atom is much the lighter. Reactants and products are each at their lowest found, and apart, from runs that aren't among those timed here. Atoms count as bonded within 1.22 times the sum of their covalent radii plus 0.1 Å, and hollows of different stacking aren't told apart.", "search": "The learned potential PET-MAD began 18 scans and 40 guesses with the bonds half made, and refined the lowest, which it also tried at 24 other places. Another learned potential climbed from 32 copies of the lowest tops. DFT tried 4 of the lowest paths, and a lower one may exist. Moves between sites and conformers are taken to be faster than the step. One calculator jumped between all these structures, which is the likely cause of any warning on its trajectory's energy.", "known_errors": ["Against 15 barriers of small molecules on Ru, Rh, Ir and NiAl, derived from measurements (three are those of functionals that match molecular beams, one of them RPBE), the mean absolute error was 0.41 eV (46% of the mean size) in rev-vdW-DF2, 0.50 (55%) in r²SCAN+rVV10, 0.35 (39%) in optB88-vdW and 0.16 (18%) in RPBE. On average rev-vdW-DF2 put the 7 from the gas 0.56 eV (77%) too low, the 5 splittings on the surface 0.29 eV (31%) too low and the 3 recombinations 0.28 eV (22%) too high. In rev-vdW-DF2, 29 differences between them of over 0.2 eV (0.87 on average) were 58% off, and 86% had the right sign. So rev-vdW-DF2 missed our pass mark (0.2 eV and 25%, with differences under 50% off and 85% right in sign). RPBE met it. Trends between faces are barely tested. No measured case had a halogen, a precursor or a large ligand, or was on Mo or a silicide.", "In all 26 whole reactions that were checked against tabulated enthalpies (of metal halides, carbonyls and RuO₄), all four methods put the way from the gaseous precursor to the film too far uphill, by a mean 1.6 to 1.9 eV a molecule (47% to 57% of the mean size). Their spread doesn't show this error, and how it's shared among the steps is unknown.", "A random 162 steps were searched again on PET-MAD alone, about three times as hard and from another seed. In rev-vdW-DF2 its top was over 0.1 eV lower (about 14% of a typical barrier) in 24, and that much higher in 11. Only 10 of the lower ones were converged saddles that lead to the products, and those were at most 0.5 eV lower.", "As a test of the program alone, VASP made r²SCAN+rVV10 single points on the same structures for 1099 steps of smaller fragments without spin. Its barriers differed from our DFT code's by a mean 0.004 eV (0.6% of their mean size), and by at most 0.03."], "outcome": "The top is a saddle that was converged on DFT's forces, with a negative curvature along its mode. DFT relaxations from its two sides gave the structures before and after it. Those could stop at 0.05 eV/Å, so either may be a shelf and no true minimum.", "top_above_the_reactants_eV": {"rev-vdW-DF2": 0.88, "r²SCAN+rVV10": 0.99, "optB88-vdW": 0.86, "RPBE": 0.85, "range": "0.14 eV, 16% of their mean size (0.13 eV without RPBE)"}, "reaction_energy_eV": {"rev-vdW-DF2": 0.83, "r²SCAN+rVV10": 0.94, "optB88-vdW": 0.84, "RPBE": 0.87, "range": "0.11 eV, 13% of their mean size (0.11 eV without RPBE)", "signs": "agree"}, "rates": {"about": "By transition-state theory, at kT/h over the highest in free energy of the top and the two sides, with no tunnelling, diffusion or count of equivalent paths. Where two fragments meet, a constant is per site, and is to be multiplied by both coverages. The adsorbate's atoms vibrate harmonically on a rigid slab, with imaginary modes and those under 50 cm⁻¹ raised to that, which understates the entropy of what is loosely bound.", "°C": [200, 300, 400], "forward": {"rev-vdW-DF2_zero_point_change_to_the_top_eV": -0.01, "rev-vdW-DF2_prefactor_over_the_top_at_300_°C_per_s": "1.3e+12", "log10_rate_constant_per_s": {"rev-vdW-DF2": [2.8, 4.5, 5.6], "r²SCAN+rVV10": [1.7, 3.5, 4.8], "optB88-vdW": [3.0, 4.6, 5.7], "RPBE": [3.1, 4.7, 5.8], "range": [1.4, 1.2, 1.0], "range_without_RPBE": [1.3, 1.1, 0.9]}}, "backward": {"rev-vdW-DF2_zero_point_change_to_the_top_eV": 0.0, "rev-vdW-DF2_prefactor_over_the_top_at_300_°C_per_s": "1.3e+12", "log10_rate_constant_per_s": {"rev-vdW-DF2": [11.7, 11.8, 11.8], "r²SCAN+rVV10": [11.6, 11.7, 11.8], "optB88-vdW": [12.0, 12.0, 12.0], "RPBE": [12.3, 12.3, 12.3], "range": [0.7, 0.6, 0.5], "range_without_RPBE": [0.4, 0.3, 0.2]}}}, "in_rev-vdW-DF2": {"apart": {"TiI*": "Ti to 4 Al and 1 Ti; I to 1 Al", "Ti*": "Ti to 4 Al and 1 Ti", "I*": "I to 2 Al"}, "along_the_path": {"before": {"eV_against_the_top_on_the_structures_mesh": -0.87, "parting_Ti1–I2_Å": 2.7, "bonded": "Ti to 4 Al and 1 Ti; I to 1 Al"}, "top": {"eV_against_the_top_on_the_structures_mesh": 0.0, "parting_Ti1–I2_Å": 5.29, "bonded": "Ti to 4 Al and 1 Ti; I to 1 Al"}, "after": {"eV_against_the_top_on_the_structures_mesh": -0.08, "parting_Ti1–I2_Å": 6.11, "bonded": "Ti to 4 Al and 1 Ti; I to 2 Al"}}, "at_the_top": {"bonds_to_the_slab_Å": {"Ti1–Ti(s)": [2.45], "Ti1–Al(s)": [2.74, 2.74, 2.75, 2.75], "I2–Al(s)": [2.62]}, "bader_charge_e": -0.2, "bader_charges_e": {"Ti1": 0.53, "I2": -0.73}, "work_function_eV": {"clean": 4.29, "with_it": 4.51}, "d_band_centre_of_the_bonded_atoms_when_clean_eV": 1.13, "moment_of_the_cell_μB": 0.53, "largest_move_of_a_slab_atom_Å": 0.22, "wavenumbers_cm-1": "9i 21 115 124 187 191", "structure_Å": "Ti1 0.00 0.00 1.03; I2 -2.02 4.56 2.80; Ti(s) 0.01 -0.01 -1.41; Al(s) 2.14 -1.39 0.02; Al(s) -2.13 -1.41 0.02; Al(s) 2.13 1.41 0.02; Al(s) -2.14 1.36 0.00; Al(s) -2.07 4.20 0.21"}}, "doubts": ["Some of these results are doubtful; see the notes after them."], "notes_on_the_results": {"doubts": ["TiI* has a moment, but r²SCAN+rVV10 would make the whole slab a magnet. So that method ran without spin, and its energy includes rev-vdW-DF2's change with spin, of -0.04 eV.", "Ti* has a moment, but r²SCAN+rVV10 would make the whole slab a magnet. So that method ran without spin, and its energy includes rev-vdW-DF2's change with spin, of -0.03 eV.", "The top has a moment, but r²SCAN+rVV10 would make the whole slab a magnet. So that method ran without spin, and its energy includes rev-vdW-DF2's change with spin, of -0.04 eV.", "The top has a moment in RPBE that differs from rev-vdW-DF2's by over 2 μB, so that energy may include the slab's own magnetism."]}, "run_times": ["a search for a fragment's poses with the learned potential PET-MAD (86 atoms): 136 s on 16 vCPUs (AMD EPYC).", "a search for a step's saddles with the learned potential PET-MAD (86 atoms): 878 s on 16 vCPUs (AMD EPYC).", "rev-vdW-DF2 search for a saddle and its ends in our DFT code, with the learned potential PET-MAD choosing the steps, 2 runs (86 atoms): 1,002 to 2,645 s each on 16 vCPUs (AMD EPYC, Intel Xeon).", "rev-vdW-DF2 relaxation of a slab in our DFT code (84 atoms): 24 s on 16 vCPUs (AMD EPYC).", "rev-vdW-DF2 single point on a slab in our DFT code, with a search for lower electronic states, 4 runs (84 to 86 atoms): 22 to 260 s each on 16 vCPUs (AMD EPYC).", "r²SCAN+rVV10 single point on a slab in our DFT code, with a search for lower electronic states, 2 runs (84 to 86 atoms): 85 to 289 s each on 16 vCPUs (AMD EPYC, Intel Xeon).", "optB88-vdW single point on a slab in our DFT code, with a search for lower electronic states, 2 runs (84 to 86 atoms): 35 to 239 s each on 16 vCPUs (AMD EPYC).", "RPBE single point on a slab in our DFT code, with a search for lower electronic states, 2 runs (84 to 86 atoms): 26 to 958 s each on 16 vCPUs (AMD EPYC, Intel Xeon).", "searches for saddles and their ends with a learned potential, and not DFT (86 atoms): 19 s on one shared H100.", "rev-vdW-DF2 force constants of an adsorbate by finite differences in our DFT code (86 atoms): 367 s on 16 vCPUs (AMD EPYC)."]}